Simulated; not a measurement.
{"formula": "CsHTe", "space_group": "Amm2", "property": "Bader charges", "method": {"name": "r²SCAN+rVV10, with Bader's analysis of the density", "program": "our DFT code", "known_error": "In our tests on over 100 crystals, our DFT code's and VASP's mean charges of an element differed by 0.01 e in the median, and by about 0.3 e at most, in perchlorates, where our DFT code's match a calculation with all the electrons."}, "notes": ["A Bader charge is not an oxidation state: in a salt it's usually smaller, and in an alloy it also counts how the atoms share the space.", "Our own script averages the atoms' charges, and gives any maximum of the density on a bond between two like atoms of a non-metal or metalloid to those atoms.", "The values leave out spin–orbit coupling.", "The remaining notes are on the crystal's structure and ground state.", "Without spin–orbit coupling, a narrow gap in r²SCAN+rVV10 of a compound of Sb, Te, Hg or Tl can be too wide as well as too narrow.", "With spin–orbit coupling a gap in r²SCAN+rVV10 is usually too narrow, so it needn't be nearer the real one than the gap without."], "structure": {"cell": {"a": 6.466, "b": 6.083, "c": 10.614}, "sites": [["Cs", "2a", 0, 0, 0], ["Cs", "2b", 0.5, 0, 0.3346], ["H", "4d", 0, 0.0618, 0.3034], ["Te", "4c", 0.2826, 0, 0.6673]], "relaxed_in": "r²SCAN+rVV10", "starting_structure": "a calculated one from the Alexandria database"}, "values": {"mean_charges_e": {"Cs": 0.77, "H": -0.02, "Te": -0.74}, "mean_basin_volumes_Å3": {"Cs": 40.7, "H": 8.8, "Te": 51.4}}, "ground_state": {"method": "r²SCAN+rVV10", "program": "our DFT code", "energy_above_hull_meV_per_atom": 12, "magnetic_order": "none"}, "notes_on_the_results": {"notes": ["The basins leave out 3% of the cell, where the density is under 0.001 electrons per bohr³."]}, "run_times": {"this_property": ["Our DFT code, r²SCAN+rVV10 single point with Bader charges (6 atoms, 180 k-points): 29 s on 4 vCPUs (Intel Xeon)."]}}